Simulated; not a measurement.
{"material": "amorphous Zn₄₀B₃₇Si₂₃ oxide", "family": "silicate glasses and oxynitrides", "design": {"base": "B", "second": "Si", "second_percent": 23, "third": "Zn", "third_percent": 40, "fourth": null, "fourth_percent": 0, "nitrogen": 0}, "nominal_atomic_percent": {"B": 15.32, "O": 58.59, "Si": 9.52, "Zn": 16.56}, "method": "One cell of this glass, which learned potentials quenched from the melt and DFT then relaxed. One cell's values scatter about the glass's. Springs kept the hot anions from pairing. So fast a quench leaves more disorder than a real glass has, and the composition may really crystallise or unmix. VASP then calculated the cells in r²SCAN+rVV10 at one k-point, without spin. A cell counts as relaxed if no force is over 0.15 eV/Å. A learned potential proposes how the ions follow a strain or a field, and directions in which it slides are pinned. That can leave one cell's modulus a fifth too high. The moduli are Voigt's averages, an upper bound. Neighbours are counted within 1.32 times the cation's usual distance to its three nearest anions, and their means are over the cations. The mean bond length averages each kind of bond's median. The formation energy is from the elements' crystals and molecules, whose runs had their own cutoff and k-meshes, with no correction. The electrons' responses are plain r²SCAN's. The spectrum is of independent electrons on a finer mesh, with the empty bands raised by HSE06's shift. Tauc's line is fitted where α is 30,000 to 200,000 per cm, and no gap is given where it ends well below the cells' lowest transitions. The index is at 633 nm, from ε∞ in a finite field, with that spectrum's dispersion.", "check_against_measurements": {"summary": "Against measurements on dense films and bulk glasses of oxides and oxynitrides, this method's mean error, and its root-mean-square error in a change, were: density 1% low and 5% (45 cases); Young's modulus 18% low and 21% (29 cases); index 1% high and 3% (34 cases); dielectric constant κ 3% low and 37% (76 cases); Tauc gap 13% low and 23% (31 cases, and 1 with no value). Over amorphous materials of all sorts, they were 1% high and 2% for 50 bond lengths, and 1% high and 13% for 53 coordination numbers. No formation energy or thermal conductivity was compared.", "properties": {"density": {"bar": "met", "least_change_taken_as_resolved": "12%"}, "Young's modulus": {"bar": "missed, with an error in a change of 21% (23% among films), against a bar of 11% and 64% for predicting no change", "least_change_taken_as_resolved": "26%"}, "refractive index": {"bar": "missed, with an error in a change of 4.1% among films, against a bar of 3.5% and 19% for predicting no change", "least_change_taken_as_resolved": "7%"}, "dielectric constant κ": {"bar": "missed, with an error in a change of 37% (45% among films), against a bar of 15% and 90% for predicting no change", "least_change_taken_as_resolved": "57%"}, "Tauc gap": {"bar": "missed, with an error in a change of 23%, against a bar of 9% and 39% for predicting no change", "least_change_taken_as_resolved": "26%"}, "mean bond length": {"bar": "missed, with an error in a change of 2.7% among films, against a bar of 2% and 22% for predicting no change", "least_change_taken_as_resolved": "4%"}, "mean coordination number": {"bar": "missed, with an error in a change of 13% (15% among films), against a bar of 10% and 69% for predicting no change", "least_change_taken_as_resolved": "17%"}}}, "atoms_in_the_cell": {"B": 14, "O": 57, "Si": 10, "Zn": 16}, "density_g_per_cm3": 3.555, "youngs_modulus_gpa": 63.619, "mean_coordination": 3.85, "mean_bond_length_angstrom": 1.725, "formation_energy_ev_per_atom": -2.347, "static_dielectric_constant": 7.71, "refractive_index": 1.676, "bulk_modulus_gpa": 62.698, "shear_modulus_gpa": 23.901, "electronic_dielectric_constant": 2.763, "hse06_gap_between_levels_at_gamma_ev": 4.889, "failures": [], "structure_from_the_learned_potential": {"cubic_cell_side_angstrom": 10.412, "positions_angstrom": {"B": [[6.312, 4.533, 8.717], [1.71, 6.075, 6.778], [4.401, 3.746, 1.954], [5.122, 6.834, 8.619], [2.212, 3.004, 9.04], [0.729, 6.502, 2.974], [7.56, 5.803, 2.521], [0.846, 2.53, 3.354], [8.449, 0.336, 3.502], [3.649, 7.713, 0.18], [2.508, 3.146, 5.046], [1.2, 9.345, 6.191], [2.005, 5.386, 9.041], [2.657, 9.629, 4.864]], "O": [[2.447, 8.573, 5.711], [1.553, 3.163, 6.052], [6.475, 9.614, 9.043], [4.459, 7.122, 3.998], [7.119, 7.045, 2.904], [9.561, 5.3, 9.937], [8.118, 0.384, 4.873], [2.053, 6.398, 3.197], [10.168, 2.735, 4.241], [1.339, 9.741, 7.514], [0.913, 2.698, 9.269], [2.101, 2.921, 3.727], [3.814, 3.295, 5.308], [5.878, 8.895, 5.327], [5.591, 3.604, 8.059], [0.109, 5.871, 1.919], [4.185, 5.007, 2.452], [8.37, 1.036, 9.727], [0.14, 7.687, 0.03], [7.519, 5.535, 1.166], [7.2, 2.911, 5.04], [0.803, 0.056, 10.144], [5.376, 3.011, 2.572], [3.702, 3.267, 0.884], [8.92, 3.267, 1.083], [7.922, 4.9, 3.461], [10.072, 1.504, 6.71], [10.31, 8.802, 5.88], [6.99, 0.959, 7.047], [8.412, 6.92, 5.633], [8.169, 9.078, 0.54], [9.013, 9.287, 8.35], [3.65, 9.868, 4.023], [7.349, 3.965, 9.462], [0.608, 1.791, 2.247], [1.416, 9.314, 1.96], [9.329, 9.797, 3.12], [3.196, 0.649, 0.935], [2.659, 4.251, 8.636], [6.131, 5.883, 8.653], [7.932, 1.287, 2.678], [1.754, 5.563, 10.361], [3.793, 7.493, 1.519], [4.351, 6.897, 9.752], [3.192, 2.011, 9.093], [1.522, 6.307, 8.155], [4.936, 7.632, 7.536], [10.301, 7.247, 3.743], [9.409, 4.084, 6.44], [0.649, 6.32, 5.985], [5.528, 1.543, 0.029], [5.886, 9.863, 2.688], [5.537, 0.973, 4.79], [2.856, 8.745, 10.151], [1.545, 0.027, 5.07], [5.928, 5.307, 5.596], [2.929, 5.705, 6.343]], "Si": [[10.332, 2.921, 5.943], [6.929, 1.418, 5.499], [0.277, 6.118, 0.332], [7.992, 9.861, 9.513], [3.626, 6.494, 2.793], [5.268, 9.899, 4.186], [2.086, 9.922, 0.613], [9.935, 7.279, 5.333], [8.347, 4.497, 0.234], [3.947, 1.84, 0.12]], "Zn": [[6.177, 1.328, 1.864], [9.011, 10.284, 6.673], [7.876, 4.863, 5.685], [8.488, 3.13, 3.058], [6.73, 1.903, 8.847], [4.358, 4.399, 6.811], [6.068, 9.245, 7.271], [6.512, 7.023, 4.779], [0.826, 1.04, 8.244], [4.006, 7.227, 5.853], [9.9, 8.918, 1.421], [0.431, 8.663, 8.839], [5.513, 3.832, 4.352], [6.871, 8.51, 1.778], [10.022, 1.822, 0.34], [0.743, 0.103, 3.288]]}}, "structure_relaxed_by_dft": {"cubic_cell_side_angstrom": 10.374, "positions_angstrom": {"B": [[6.287, 4.514, 8.674], [1.713, 6.058, 6.732], [4.397, 3.747, 1.927], [5.119, 6.833, 8.574], [2.212, 2.994, 8.981], [0.733, 6.438, 2.97], [7.523, 5.796, 2.505], [0.839, 2.56, 3.338], [8.411, 0.32, 3.522], [3.635, 7.695, 0.165], [2.506, 3.139, 5.04], [1.212, 9.308, 6.171], [2.038, 5.384, 8.997], [2.647, 9.599, 4.828]], "O": [[2.447, 8.538, 5.675], [1.547, 3.132, 6.048], [6.438, 9.519, 9.061], [4.461, 7.121, 3.967], [7.099, 7.044, 2.878], [9.562, 5.254, 9.887], [8.063, 0.374, 4.894], [2.058, 6.385, 3.199], [10.121, 2.741, 4.237], [1.349, 9.691, 7.498], [0.911, 2.706, 9.216], [2.09, 2.965, 3.713], [3.816, 3.262, 5.303], [5.841, 8.886, 5.302], [5.558, 3.574, 8.041], [0.14, 5.766, 1.923], [4.181, 5.008, 2.424], [8.342, 1.013, 9.687], [0.155, 7.638, 0.071], [7.506, 5.535, 1.142], [7.169, 2.905, 5.069], [0.787, 0.062, 10.119], [5.38, 3.015, 2.543], [3.685, 3.258, 0.867], [8.87, 3.247, 1.087], [7.86, 4.887, 3.45], [10.005, 1.487, 6.696], [10.284, 8.762, 5.846], [6.85, 0.927, 7.041], [8.367, 6.907, 5.625], [8.16, 9.019, 0.553], [8.983, 9.226, 8.315], [3.617, 9.838, 3.961], [7.332, 3.954, 9.415], [0.608, 1.812, 2.231], [1.415, 9.273, 1.977], [9.304, 9.746, 3.165], [3.189, 0.642, 0.933], [2.674, 4.242, 8.581], [6.106, 5.862, 8.581], [7.907, 1.272, 2.692], [1.795, 5.552, 10.322], [3.785, 7.495, 1.507], [4.357, 6.882, 9.716], [3.184, 1.988, 9.037], [1.557, 6.317, 8.114], [4.916, 7.64, 7.502], [10.241, 7.194, 3.706], [9.375, 4.088, 6.444], [0.639, 6.281, 5.951], [5.515, 1.533, 0.023], [5.852, 9.816, 2.638], [5.502, 0.983, 4.72], [2.821, 8.711, 10.096], [1.542, 0.044, 5.06], [5.891, 5.31, 5.588], [2.925, 5.682, 6.282]], "Si": [[10.283, 2.909, 5.943], [6.863, 1.41, 5.496], [0.305, 6.066, 0.343], [7.966, 9.792, 9.488], [3.622, 6.488, 2.772], [5.232, 9.862, 4.134], [2.069, 9.883, 0.623], [9.89, 7.244, 5.304], [8.328, 4.48, 0.221], [3.933, 1.828, 0.106]], "Zn": [[6.166, 1.315, 1.853], [8.988, 10.195, 6.626], [7.825, 4.846, 5.706], [8.432, 3.12, 3.061], [6.711, 1.892, 8.824], [4.341, 4.389, 6.795], [5.993, 9.293, 7.255], [6.504, 7.025, 4.758], [0.796, 1.019, 8.234], [4.023, 7.203, 5.824], [9.849, 8.832, 1.491], [0.441, 8.598, 8.822], [5.492, 3.83, 4.33], [6.773, 8.452, 1.692], [9.983, 1.805, 0.349], [0.744, 0.135, 3.279]]}}, "run_times": ["melt and quench on the learned potential PET-MAD-S 1.6 (with VASP's single points, to correct its pressure), 6 runs (97 to 104 atoms): 1,607 to 5,132 s each on 16 vCPUs (AMD EPYC, Intel Xeon).", "r²SCAN+rVV10 relaxation in VASP, 6 runs (97 to 104 atoms): 497 to 4,247 s each on 16 vCPUs (AMD EPYC, Intel Xeon).", "r²SCAN response to a field in VASP, 4 runs (97 to 104 atoms): 993 to 2,735 s each on 16 vCPUs (AMD EPYC, Intel Xeon).", "r²SCAN+rVV10 force constants in VASP, 4 runs (97 to 104 atoms): 1,010 to 1,714 s each on 16 vCPUs (AMD EPYC, Intel Xeon).", "r²SCAN+rVV10 elastic constants in VASP, 6 runs (97 to 104 atoms): 2,167 to 3,738 s each on 16 vCPUs (AMD EPYC, Intel Xeon).", "HSE06 levels in VASP, 4 runs (97 to 104 atoms): 128 to 202 s each on 16 vCPUs (AMD EPYC, Intel Xeon).", "r²SCAN optical spectrum in VASP, 4 runs (97 to 104 atoms): 934 to 1,706 s each on 16 vCPUs (AMD EPYC).", "r²SCAN response to a field in VASP (again, by damped steps, as the Born charges had missed their sum rule) (104 atoms): 2,306 s on 16 vCPUs (Intel Xeon)."]}